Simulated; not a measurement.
{"formula": "V4Cr2Ga", "space_group": "R-3m", "property": "magnetocrystalline anisotropy and orbital moments", "method": {"name": "r²SCAN with spin–orbit coupling, in the projected form, by second variation, summed by tetrahedra", "program": "dft", "known_error": "On 20 ferromagnetic metals in our tests, given their measured structures and orders, it had the measured easy direction for 16 and the anisotropy constant within a factor of two for 10, but another order can reverse its sign. r²SCAN has no unique form for spins that can tilt. On 60 random magnets with small cells, in the DFT code but with smearing, older PAW data and coarser k-meshes, the spin–orbit part in its multicollinear form, which we trust less, differed from the projected form's by a median of 21%, and had the other sign for 6. In the projected form, second variation came within 10% of self-consistent runs for 56 of the 58 of those that had both."}, "notes": ["These values belong to the calculated collinear order, which may well not be the real one, and another order would have others.", "The anisotropy is for 0 K, and includes the dipolar energy. We haven't tested the orbital moments against measurements.", "The remaining notes are on the crystal's structure and ground state.", "r²SCAN puts the magnetic metals Cr, Fe and Co too low in energy beside many of their compounds, so one that has been made can seem unstable, most of all where that element is among its competing phases.", "r²SCAN can give a metal moments that are too large, or that the real one lacks, and can choose the wrong order."], "values": {"anisotropy_constant_MJ_per_m3": 0.43, "anisotropy_energy_meV_per_magnetic_atom": 0.042, "easy_axis": "c", "direction_is_clear_of_the_k_point_error": true, "orbital_moments_μB": {"spins along c": {"V1": -0.029, "V2": -0.011, "Cr": -0.016}, "spins along a": {"V1": -0.019, "V2": -0.017, "Cr": -0.016}}}, "structure": {"cell": {"a": 4.262, "c": 18.062}, "sites": [["V", "6c", 0, 0, 0.2844], ["V", "6c", 0, 0, 0.4262], ["Cr", "6c", 0, 0, 0.1449], ["Ga", "3a", 0, 0, 0]], "relaxed_in": "r²SCAN", "starting_structure": "a calculated one from the Alexandria database"}, "ground_state": {"method": "r²SCAN", "program": "dft", "energy_above_hull_meV_per_atom": 127, "magnetic_order": "antiferromagnetic"}, "notes_on_the_results": {"notes": ["In the calculated order, spins are opposed in all of the Cr–V1 pairs at 2.52 Å and in none of the V1–V2 pairs at 2.56 Å. An element's sites are numbered as they come in the structure. The real crystal's pattern can be another.", "Spin–orbit coupling is added to the collinear state by second variation. In r²SCAN the spin moments within atomic spheres are V1 ±1.19, V2 ±1.18, Cr ±2.28 μB. The magnetic atoms are taken to be those of V1, V2 and Cr.", "The easy axis is c. Spins at right angles to it, along a, cost 0.042 meV per magnetic atom more, so K = 0.43 MJ/m³, to within about 0.08 from the k-points and how they are summed.", "In meV per magnetic atom, the energy along a less that along c is made of +0.0142 from spin–orbit coupling in second variation with smearing, +0.0156 from removing the smearing and +0.0122 from the dipolar fields between the atoms (without a sample's shape). Half the change in each element's spin–orbit energy is V +0.0115, Cr +0.0055, Ga −0.0029. That splits what two elements cause together equally between them, and would add up to the first part if second order were exact. The shares leave out what removing the smearing adds, so they are at best a rough guide to which element causes the anisotropy.", "Orbital moments are means over a site's atoms, projected on orthogonalised (Löwdin) atomic orbitals, in second variation, and positive where parallel to the atom's spin.", "The dipolar part is summed over the spin density of the run without spin–orbit coupling. It leaves out each atom's field on itself, taking an atom to be all the points that lie nearest to it. With touching spheres as the atoms, it would be +0.0125 meV per magnetic atom, in place of +0.0122.", "In its projected form, r²SCAN sees the spin density only along the direction that is being tested, so a tilt of the spins away from that direction has no exchange field.", "The finest k-mesh has 10,584 points. The directions' energies are summed on it by tetrahedra, which have no smearing but converge more slowly with the k-mesh. The density, the spin and orbital moments and the elements' shares have a Gaussian smearing of 0.1 eV. The PAW data and the cutoff, of 528 eV, are the defaults of the DFT code."]}, "run_times": {"this_property": ["r²SCAN single point (7 atoms, 392 k-points, spin-polarised): 16 s on 4 vCPUs (Intel Xeon).", "NumPy and SciPy, dipolar sum over the spin density: 2 s on 4 vCPUs (Intel Xeon).", "r²SCAN single point with force-theorem magnetic anisotropy, continued from the converged state, 3 runs (7 atoms, 392 k-points, spin-polarised): from 47 s to 5.3 min (10,584-point k-mesh for the non-self-consistent bands) on 4 vCPUs (Intel Xeon), summing to 8.7 min.", "Together these used 36 vCPU-minutes."]}}